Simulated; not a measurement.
{"material": "amorphous SiO₂/largely crystalline HfO₂ with an oxide layer of 50% La and 50% Zr, at 3.6×10¹⁴ cations/cm²", "family": "thinner and thicker dipole layers between amorphous silica and largely crystalline hafnia", "design": {"dopant": "La", "codopant": "Zr", "share": 50, "cations": 4}, "added_cations_1e14_per_cm2": {"La": 1.81, "Zr": 1.81}, "method": "Learned potentials made this structure. NEP89 quenched the two films, and PET-MAD relaxed them, and then, with every mass set to 25 u, melted the middle of the stack at 5000 K, held it at 3200 K for 4.5 ps, cooled it to 1400 K in 9 ps and then to 100 K, and relaxed it. r²SCAN at 500 eV (PAW, Γ point, dipole correction) then relaxed it for up to 12 steps, towards 0.12 eV/Å. Atoms tagged 0 stayed where the potentials put them, and those tagged 2 moved as one body. The undoped stacks' and crystalline oxides' values were calculated beforehand in the DFT code, with the same PAW files. A threshold shift is the vacuum step of a blank, which is the same stack with a layer of HfO₂, less this stack's. The blank's layer has as many cations as this one. What HSE06 adds to the blank is taken from a blank with eight. No cell was tested for whether bonds still join the silica to the hafnia.", "check_against_measurements": "At this dose the method failed its check. With La, Al and Y, mean shifts from the blank were 0.165 V off, where predicting no shift gives 0.166, though the three came out in the measured order. From the stack with no layer, which wasn't the check's zero, they were 0.05 V off. The measured values were interpolated or scaled from other doses, and the other elements and quantities are unchecked at this one. Measured with La alone, in other stacks: −55 mV for each 10¹⁴/cm² (Suarez-Segovia et al., IEEE Electron Device Letters), and −0.35 V from a cap of unknown dose (Sato et al., VLSI Symposium 2008). No measured shift was compared for Zr.", "limits": "There is no silicon channel, gate metal or fixed charge, and the layer was put at the interface by hand. The potentials have no explicit long-range electrostatics. PET-MAD's energies favour large dipoles more than r²SCAN's do, so it probably exaggerates differences between layers. The slab's free faces can set its gap. The melt's height is fixed by an assumed volume for each oxide, which the added thickness mostly repeats.", "note": "This is one small glass. Its step scatters from glass to glass by 0.6 to 1.2 V, depending on the layer, so only the mean of many is a prediction. A state's shares are as the DFT code divides it among the atoms, and another division would give other shares.", "zero_of_the_shifts": "The blank only adds HfO₂ to HfO₂, which should shift nothing, yet its vacuum step lies 0.21 ± 0.05 V from that of the stack with no layer, for an unknown cause. So the zero of these shifts is unsure by about that much, and those from the blank were mostly more negative than the measured ones.", "threshold_shift_of_all_cells_V": {"mean": -0.257, "standard_error": 0.071, "cells": 127, "mean_from_the_stack_with_no_layer": -0.046}, "r2SCAN": {"vacuum_step_hafnia_less_silica_eV": -2.073, "slab_gap_eV": 3.672, "highest_filled_state_shares": {"O": 0.95, "Si": 0.03, "Hf": 0.0, "La": 0.01, "Zr": 0.01}, "lowest_empty_state_shares": {"O": 0.39, "Si": 0.0, "Hf": 0.61, "La": 0.0, "Zr": 0.0}, "threshold_shift_V": 0.645, "largest_force_left_eV_per_angstrom": 0.824, "dopants": {"La": {"effective_coordination_number": 3.92, "oxygen_bond_angstrom": 2.31, "share_of_its_oxygens_on_Si": 0.78, "share_of_its_oxygens_on_Hf": 0.44}, "Zr": {"effective_coordination_number": 4.45, "oxygen_bond_angstrom": 2.043, "share_of_its_oxygens_on_Si": 0.7, "share_of_its_oxygens_on_Hf": 0.4}}, "Si_O_Si_bridges": 41, "oxygens_on_one_Si": 14, "O_O_bonds": 0}, "structure_from_the_learned_potentials": {"cell_angstrom": [10.5, 10.5, 28.0], "elements": "O O O O O Si Si O O O O O O O Si O O Si O O O Si Si Si Si O O Si O O O Si O Si O O O O O O O Si O O O Si O Si O O Si Si O O Si O Si O O Si Si O O O Si O Si O O Si O Si O O O O Hf Hf O Hf Hf O O O O O O O O Hf O O Hf Hf O Hf O Hf Hf O O O Hf O Hf Hf O Hf O Hf O O O O Hf O Hf Hf O Hf O Hf O Hf O O O O O O O O O O O O O O O Hf Hf Hf O O La Zr O La O O O Zr O O O", "tags": "00010000110000011110000101110100111110010010011010111110110100111001111021121221221111122221212221111121122211212212122211121112221211222121211211111111111", "positions_angstrom": [[8.595, 2.858, 5.344], [7.49, 2.323, 7.654], [4.572, 2.184, 7.938], [5.538, 1.916, 12.859], [8.938, 7.068, 8.595], [7.246, 3.088, 6.245], [4.482, 1.883, 6.349], [7.182, 4.684, 6.527], [7.672, 3.385, 11.936], [4.758, 0.12, 9.545], [0.291, 10.341, 8.008], [3.583, 8.041, 5.892], [9.866, 8.601, 6.302], [5.073, 6.066, 6.456], [10.054, 2.414, 5.946], [9.935, 4.558, 11.58], [1.744, 5.738, 12.058], [4.679, 1.735, 9.528], [3.374, 2.111, 10.481], [5.875, 2.416, 5.665], [7.478, 7.368, 6.494], [3.532, 6.531, 6.496], [8.811, 2.454, 8.576], [4.011, 7.945, 12.258], [6.568, 6.095, 7.03], [8.69, 3.763, 9.47], [2.25, 10.356, 10.455], [2.22, 1.26, 11.302], [2.935, 6.519, 8.017], [3.347, 4.913, 10.12], [10.207, 0.818, 5.608], [3.209, 9.513, 6.48], [1.773, 2.082, 15.224], [9.144, 8.445, 11.342], [8.913, 8.865, 12.832], [0.756, 1.922, 11.407], [8.999, 1.158, 9.487], [2.65, 5.409, 5.682], [6.499, 6.269, 8.652], [6.046, 2.218, 10.272], [4.184, 0.282, 6.104], [2.167, 3.931, 6.223], [0.908, 5.682, 9.598], [8.343, 9.506, 8.121], [10.048, 2.59, 7.556], [7.666, 6.838, 9.633], [2.589, 0.98, 12.964], [9.527, 10.202, 9.018], [7.688, 5.727, 10.799], [0.786, 3.398, 5.52], [3.251, 5.197, 11.731], [1.549, 0.764, 14.269], [9.933, 9.482, 10.38], [4.31, 6.363, 12.086], [0.435, 5.802, 11.149], [2.064, 4.099, 7.858], [3.487, 9.632, 9.663], [2.675, 8.274, 13.125], [1.741, 9.798, 5.884], [8.458, 4.357, 10.931], [8.673, 8.107, 7.326], [3.147, 9.31, 8.082], [10.066, 7.114, 11.334], [5.058, 8.406, 13.456], [6.196, 0.768, 16.017], [3.262, 2.797, 5.818], [2.335, 5.307, 8.928], [3.962, 8.467, 10.702], [7.905, 0.975, 12.055], [6.686, 2.018, 11.783], [7.681, 8.161, 10.576], [0.245, 10.005, 6.418], [4.043, 2.712, 22.589], [4.823, 2.659, 18.797], [5.122, 4.604, 16.995], [1.601, 2.711, 22.65], [0.94, 2.632, 17.104], [2.75, 4.461, 22.224], [9.251, 7.96, 20.636], [0.998, 9.92, 17.301], [0.162, 6.21, 21.126], [9.291, 9.716, 22.586], [5.23, 6.23, 18.957], [2.694, 6.461, 18.354], [5.002, 7.695, 16.607], [7.997, 9.6, 18.83], [0.04, 0.617, 13.783], [9.291, 2.715, 22.588], [6.849, 2.713, 22.643], [2.75, 0.96, 22.223], [6.53, 0.963, 20.825], [7.868, 6.22, 18.672], [7.996, 4.462, 22.217], [3.766, 4.741, 18.479], [1.601, 9.709, 22.649], [0.164, 2.712, 21.12], [9.253, 0.969, 20.632], [8.918, 4.807, 15.178], [3.976, 0.698, 18.409], [2.844, 9.354, 17.84], [7.208, 5.918, 15.003], [9.366, 3.252, 14.08], [2.75, 7.959, 22.226], [2.109, 1.244, 17.984], [1.013, 6.182, 16.857], [5.412, 6.213, 21.116], [6.526, 4.463, 20.826], [7.997, 7.962, 22.218], [3.529, 3.973, 12.683], [6.417, 3.044, 17.491], [4.003, 0.963, 20.638], [4.61, 0.614, 16.469], [6.85, 6.213, 22.641], [4.043, 9.715, 22.595], [9.0, 7.955, 18.438], [4.002, 7.967, 20.639], [4.123, 7.927, 18.455], [8.0, 0.963, 22.215], [1.278, 0.962, 20.834], [0.166, 9.71, 21.119], [10.449, 6.109, 18.826], [9.094, 4.498, 18.59], [2.259, 4.175, 17.271], [5.412, 2.712, 21.117], [1.98, 10.0, 15.253], [5.107, 9.668, 19.03], [10.478, 2.818, 18.963], [1.276, 4.463, 20.838], [1.603, 6.21, 22.656], [4.046, 6.213, 22.592], [10.103, 0.953, 16.974], [6.851, 9.713, 22.644], [2.443, 6.992, 15.696], [0.185, 8.089, 17.117], [9.248, 4.468, 20.633], [3.999, 4.466, 20.636], [9.291, 6.212, 22.597], [7.866, 2.803, 18.895], [1.278, 7.957, 20.837], [8.778, 0.853, 18.601], [5.412, 9.713, 21.12], [6.595, 6.333, 16.978], [0.004, 9.825, 19.022], [6.528, 7.964, 20.827], [7.378, 8.25, 14.263], [3.418, 8.447, 14.974], [10.214, 4.285, 16.821], [4.136, 2.766, 14.319], [7.764, 4.446, 16.926], [10.28, 6.164, 15.221], [6.988, 1.011, 17.435], [9.592, 1.91, 12.632], [6.756, 10.234, 15.019], [7.881, 7.84, 16.726], [6.211, 2.374, 15.578]]}, "structure_after_r2SCAN": {"cell_angstrom": [10.5, 10.5, 28.0], "elements": "O O O O O Si Si O O O O O O O Si O O Si O O O Si Si Si Si O O Si O O O Si O Si O O O O O O O Si O O O Si O Si O O Si Si O O Si O Si O O Si Si O O O Si O Si O O Si O Si O O O O Hf Hf O Hf Hf O O O O O O O O Hf O O Hf Hf O Hf O Hf Hf O O O Hf O Hf Hf O Hf O Hf O O O O Hf O Hf Hf O Hf O Hf O Hf O O O O O O O O O O O O O O O Hf Hf Hf O O La Zr O La O O O Zr O O O", "tags": "00010000110000011110000101110100111110010010011010111110110100111001111021121221221111122221212221111121122211212212122211121112221211222121211211111111111", "positions_angstrom": [[8.595, 2.858, 5.344], [7.49, 2.323, 7.654], [4.572, 2.184, 7.938], [5.562, 1.818, 12.766], [8.938, 7.068, 8.595], [7.246, 3.088, 6.245], [4.482, 1.883, 6.349], [7.182, 4.684, 6.527], [7.57, 3.42, 11.99], [4.909, 0.059, 9.472], [0.291, 10.341, 8.008], [3.583, 8.041, 5.892], [9.866, 8.601, 6.302], [5.073, 6.066, 6.456], [10.054, 2.414, 5.946], [9.955, 4.62, 11.737], [1.842, 5.742, 12.056], [4.733, 1.675, 9.483], [3.37, 1.958, 10.358], [5.875, 2.416, 5.665], [7.478, 7.368, 6.494], [3.532, 6.531, 6.496], [8.811, 2.454, 8.576], [4.394, 7.673, 12.034], [6.568, 6.095, 7.03], [8.787, 3.695, 9.577], [2.459, 10.05, 10.467], [2.369, 0.993, 11.216], [2.935, 6.519, 8.017], [3.299, 4.75, 10.086], [10.207, 0.818, 5.608], [3.209, 9.513, 6.48], [2.256, 1.683, 15.003], [9.26, 8.47, 11.287], [9.113, 9.255, 12.675], [0.824, 1.462, 11.369], [9.0, 1.14, 9.474], [2.65, 5.409, 5.682], [6.499, 6.269, 8.652], [6.056, 2.251, 10.219], [4.184, 0.282, 6.104], [2.167, 3.931, 6.223], [0.922, 5.716, 9.651], [8.343, 9.506, 8.121], [10.048, 2.59, 7.556], [7.695, 6.786, 9.642], [2.942, 0.715, 12.753], [9.527, 10.202, 9.018], [7.767, 5.679, 10.792], [0.786, 3.398, 5.52], [3.273, 5.013, 11.7], [2.053, 0.354, 14.066], [10.062, 9.448, 10.307], [4.494, 6.065, 11.897], [0.484, 5.802, 11.219], [2.064, 4.099, 7.858], [3.708, 9.483, 9.609], [3.138, 8.135, 12.949], [1.741, 9.798, 5.884], [8.512, 4.286, 11.04], [8.673, 8.107, 7.326], [3.147, 9.31, 8.082], [10.134, 7.139, 11.511], [5.527, 7.947, 13.222], [6.703, 0.413, 15.572], [3.262, 2.797, 5.818], [2.335, 5.307, 8.928], [4.358, 8.266, 10.509], [7.869, 0.896, 11.851], [6.724, 2.01, 11.713], [7.777, 8.1, 10.638], [0.245, 10.005, 6.418], [4.611, 2.224, 22.213], [5.414, 2.184, 18.464], [5.655, 4.103, 16.587], [2.169, 2.223, 22.273], [1.476, 2.144, 16.829], [3.318, 3.973, 21.848], [9.819, 7.472, 20.259], [1.575, 9.426, 16.936], [0.73, 5.722, 20.749], [9.859, 9.228, 22.209], [5.821, 5.737, 18.569], [3.281, 5.972, 17.976], [5.598, 7.195, 16.236], [8.548, 9.111, 18.458], [0.537, -0.008, 13.776], [9.859, 2.227, 22.211], [7.417, 2.225, 22.266], [3.318, 0.472, 21.846], [7.098, 0.475, 20.448], [8.446, 5.741, 18.305], [8.564, 3.974, 21.84], [4.335, 4.271, 18.115], [2.169, 9.221, 22.272], [0.732, 2.224, 20.743], [9.821, 0.481, 20.255], [9.415, 4.204, 14.744], [4.526, 0.254, 18.06], [3.48, 8.804, 17.247], [7.756, 5.415, 14.636], [9.64, 2.456, 13.842], [3.318, 7.471, 21.849], [2.634, 0.693, 17.72], [1.544, 5.701, 16.408], [5.98, 5.725, 20.739], [7.094, 3.975, 20.449], [8.565, 7.474, 21.841], [3.428, 3.796, 12.698], [6.989, 2.553, 17.122], [4.571, 0.475, 20.261], [5.15, 0.42, 16.166], [7.418, 5.725, 22.264], [4.611, 9.227, 22.218], [9.58, 7.48, 18.055], [4.57, 7.479, 20.262], [4.706, 7.44, 18.078], [8.568, 0.475, 21.838], [1.846, 0.474, 20.457], [0.734, 9.222, 20.742], [11.02, 5.615, 18.44], [9.659, 4.02, 18.215], [2.859, 3.644, 16.912], [5.98, 2.224, 20.74], [2.606, 9.637, 15.033], [5.636, 9.2, 18.657], [11.027, 2.345, 18.642], [1.844, 3.975, 20.462], [2.171, 5.722, 22.279], [4.614, 5.725, 22.215], [10.67, 0.457, 16.659], [7.419, 9.225, 22.267], [3.002, 6.471, 15.309], [0.749, 7.587, 16.705], [9.816, 3.98, 20.256], [4.567, 3.978, 20.259], [9.859, 5.724, 22.22], [8.424, 2.314, 18.523], [1.846, 7.469, 20.46], [9.32, 0.362, 18.22], [5.98, 9.225, 20.743], [7.178, 5.83, 16.622], [0.564, 9.269, 18.656], [7.096, 7.476, 20.45], [7.819, 7.776, 13.978], [3.974, 8.039, 14.773], [10.752, 3.744, 16.443], [4.456, 2.777, 14.342], [8.32, 3.969, 16.559], [10.809, 5.562, 14.808], [7.619, 0.552, 16.947], [9.756, 0.949, 12.571], [7.059, 9.74, 14.633], [8.434, 7.361, 16.351], [6.824, 2.002, 15.162]]}, "run_times": ["melt and quench of 2 cells with the learned potential PET-MAD, 64 runs (155 atoms): 3,767 to 5,596 s each on 4 vCPUs (AMD EPYC, Intel Xeon).", "r²SCAN relaxation, 128 runs (155 atoms): 109 to 782 s each on 16 vCPUs (AMD EPYC, Intel Xeon).", "HSE06 single point, 3 runs (155 atoms): 532 to 714 s each on 16 vCPUs (AMD EPYC, Intel Xeon)."]}